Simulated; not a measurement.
{"formula": "Ti2.25V0.75B4", "space_group": "Immm", "property": "random alloy", "of": {"alloy": "(Ti1-xVx)3B4", "x": 0.25}, "method": {"name": "r²SCAN on a special quasirandom cell of 56 atoms, at 0 K and without the entropy of mixing", "program": "The DFT code, and icet 4.0 for the arrangement", "known_error": "We have no test on such alloys, and in our tests on eight alloys of two metals, the mixing energy missed the measured or fitted one by 17 meV per atom on average, and by 48 in Cu–Au."}, "notes": ["Neither end member was found to have moments, and the cell was calculated without spin.", "V is spread evenly over 2 kinds of site, though real atoms may prefer one.", "The formation energy is relative to ω-Ti (lower in r²SCAN than its usual form), bcc V and α-rhombohedral B."], "structure": {"cell": {"a": 3.012, "b": 3.2, "c": 13.561}, "sites": [[{"Ti": 0.75, "V": 0.25}, "2a", 0, 0, 0], [{"Ti": 0.75, "V": 0.25}, "4j", 0.5, 0, 0.1859], ["B", "4i", 0, 0, 0.4353], ["B", "4j", 0.5, 0, 0.3671]], "relaxed_in": "r²SCAN", "starting_structure": "one between the relaxed Ti3B4 and V3B4, both begun in the structure of Ti3B4, which is a calculated one from the Materials Project"}, "values": {"mixing_energy_meV_per_atom": -3.5, "interaction_parameter_eV_per_shared_site": -0.044, "formation_energy_eV_per_atom": -0.967, "density_g_per_cm3": 4.81, "volume_Å3_per_atom": 9.34, "volume_above_vegards_law_percent": -0.2}, "ground_state": {"method": "r²SCAN", "program": "dft", "energy_above_hull_meV_per_atom": 30}, "notes_on_the_results": {"notes": ["Among measured and predicted phases the hull is of Ti3B4 (Immm), TiB2 (P6/mmm) and V3B2 (P4/mbm), and lies 34 meV per atom below the end members in this structure, from which the mixing energy is taken.", "The mixing energy takes the end members on the cell's own k-points, and would be −3.6 meV per atom with them on their usual meshes. In our tests on small cells of metals, the k-points left errors of up to 4 meV per atom in the mixing energy.", "The structure is the supercell's average, in Ti3B4's symmetry, and the atoms lie up to 0.04 Å from its sites. A learned potential took the relaxation's first steps, and DFT finished it."]}, "run_times": {"this_property": ["r²SCAN single point, 9 runs: from 5 s (7 atoms, 144 k-points, spin-polarised) to 24 s (7 atoms, 512 k-points, spin-polarised, light settings) on 4 vCPUs, summing to 92 s.", "r²SCAN single point, 3 runs (14 atoms, spin-polarised, light settings): from 9 s (288 k-points) to 10 s (256 k-points) on 16 vCPUs (AMD EPYC), summing to 28 s.", "r²SCAN relaxation, 2 runs (7 atoms): 7 s (576 k-points, 6 steps) and 8 s (1,280 k-points, 4 steps) on 16 vCPUs (AMD EPYC).", "r²SCAN single point with band energies (7 atoms, 675 k-points, bands at 535 k-points): 7 s on 16 vCPUs (AMD EPYC).", "The learned potential PET-OMat, first guess at the structure, which DFT may not use (7 atoms): 11 s on 4 vCPUs (AMD EPYC).", "r²SCAN single point, 11 runs: from 7 s (7 atoms, 576 k-points, light settings) to 39 s (7 atoms, 1,440 k-points) on 4 vCPUs (Intel Xeon), summing to 3.3 min.", "r²SCAN single point, 3 runs: from 3 s (14 atoms, 288 k-points, spin-polarised, light settings) to 4.1 min (56 atoms, 180 k-points) on 16 vCPUs, summing to 4.3 min.", "r²SCAN relaxation, 3 runs: from 4 s (7 atoms, 1,600 k-points, 4 steps) to 2.1 min (56 atoms, 80 k-points, 5 steps) on 16 vCPUs, summing to 2.4 min.", "r²SCAN single point with band energies (7 atoms, 800 k-points, bands at 571 k-points): 4 s on 16 vCPUs (AMD EPYC).", "The learned potential PET-MAD, relaxations of the shaken end members, with the choice of their supercell (56 atoms): 20 s on 4 vCPUs (AMD EPYC).", "icet and the learned potential PET-MAD, search for a special quasirandom structure, and its relaxation to start DFT from (56 atoms): 38 s on 4 vCPUs (AMD EPYC).", "Together these used 2.4 vCPU-hours.", "Its runs, timed or not, include those on its pure end members."]}}